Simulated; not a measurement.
{"series": "Exchange of hydroxide, oxide or water for H₃PO₄, to give W(VI) with n × phosphate, at a net charge of 0", "what_changes": "the number of ligands, n", "about": "These values are gathered from the members' own records, and the series may have further members that aren't given here. A pair of members is compared in the methods that have both. The methods disagree on it if two put it in opposite orders, each by more than any stated margin, and it's otherwise too close to tell if one is within that margin. Signs are counted likewise. A percentage is null where the mean size is within the margin. Agreement between methods doesn't show that they're right.", "quantities": [{"quantity": "log₁₀ K of exchange, with 12 outer waters", "methods_and_checks": ["Single points in def2-TZVPD and SMD water, with any CCSD(T) in a local approximation (DLPNO) and near its basis limit, on B3LYP-D4's structures and vibrations of the lowest forms that a learned potential proposed, at 25 °C. Any CCSD(T) has ωB97M-V's outer waters. All methods share their arrangements, which scatter by about 6 kJ/mol a solute, so small differences between members may be chance. We found too few measured constants of this sort to check it. As a rough guide, this is the check of our binding constants. Against 553 binding constants that were measured, or follow from measured constants, ωB97M-V's values with 12 outer waters were 2.5 powers of ten off on average (50% of their mean size), with a mean error of +1.8.", {"for": ["n = 1"], "about": "The local approximation can err more for a metal's oxo ions than for other species. On seven such reactions it was within 0.04 eV of canonical CCSD(T) for four, and off by 1.0, 2.2 and 2.3 powers of ten for the rest, the last being for HMnO₄'s pKa with no outer waters, which it puts at −2.0 against the canonical −4.3 (about 50% off)."}], "members": [{"member": "n = 1", "note": "[WO₂(OH)₂(H₂O)₂] + H₃PO₄ ⇌ [WO₂(H₂PO₄)(OH)(H₂O)₂] + H₂O.", "ωB97M-V": 1.1, "PBE0-D3(BJ)": 0.8, "r²SCAN-D4": -0.4, "CCSD(T)": 2.1}, {"member": "n = 2", "note": "[WO₂(H₂PO₄)(OH)(H₂O)₂] + H₃PO₄ ⇌ [WO(H₂PO₄)₂(OH)₂(H₂O)] + H₂O.", "ωB97M-V": 1.0, "PBE0-D3(BJ)": 1.3, "r²SCAN-D4": 0.2}], "agreement": {"margin": 0.5, "all methods": {"on_each_member's_sign": {"agree": 0, "disagree": 0, "too_close_to_tell": 2}, "on_each_pair's_order": {"agree": 0, "disagree": 0, "too_close_to_tell": 1}}, "PBE0-D3(BJ) against ωB97M-V": {"on_each_member's_sign": {"agree": 2, "disagree": 0}, "on_each_pair's_order": {"agree": 0, "disagree": 0, "too_close_to_tell": 1}, "mean_difference": 0.0, "mean_absolute_difference_as_percent_of_the_mean_size": 28.6, "mean_absolute_difference_in_changes_between_members_as_percent_of_their_mean_size": null}, "r²SCAN-D4 against ωB97M-V": {"on_each_member's_sign": {"agree": 0, "disagree": 0, "too_close_to_tell": 2}, "on_each_pair's_order": {"agree": 0, "disagree": 0, "too_close_to_tell": 1}, "mean_difference": -1.15, "mean_absolute_difference_as_percent_of_the_mean_size": 109.5, "mean_absolute_difference_in_changes_between_members_as_percent_of_their_mean_size": null}}}, {"quantity": "log₁₀ K of exchange, with no outer waters", "methods_and_checks": ["Single points in def2-TZVPD and SMD water, with any CCSD(T) in a local approximation (DLPNO) and near its basis limit, on B3LYP-D4's structures and vibrations of the lowest forms that a learned potential proposed, at 25 °C. Each species' form was chosen by ωB97M-V, allowing for outer waters, and so needn't be its lowest without them, or in another method. We found too few measured constants of this sort to check it. As a rough guide, this is the check of our binding constants. Against 553 binding constants that were measured, or follow from measured constants, ωB97M-V's values with no outer waters were 9.3 powers of ten off on average (185% of their mean size), with a mean error of +9.3.", {"for": ["n = 1"], "about": "The local approximation can err more for a metal's oxo ions than for other species. On seven such reactions it was within 0.04 eV of canonical CCSD(T) for four, and off by 1.0, 2.2 and 2.3 powers of ten for the rest, the last being for HMnO₄'s pKa with no outer waters, which it puts at −2.0 against the canonical −4.3 (about 50% off)."}], "members": [{"member": "n = 1", "note": "[WO₂(OH)₂(H₂O)₂] + H₃PO₄ ⇌ [WO₂(H₂PO₄)(OH)(H₂O)₂] + H₂O.", "ωB97M-V": 2.8, "PBE0-D3(BJ)": 2.9, "r²SCAN-D4": 2.2, "LC-ωPBE-D3(BJ)": 3.4, "CCSD(T)": 3.7}, {"member": "n = 2", "note": "[WO₂(H₂PO₄)(OH)(H₂O)₂] + H₃PO₄ ⇌ [WO(H₂PO₄)₂(OH)₂(H₂O)] + H₂O.", "ωB97M-V": 2.4, "PBE0-D3(BJ)": 4.1, "r²SCAN-D4": 3.9, "LC-ωPBE-D3(BJ)": 3.9}], "agreement": {"margin": 0.5, "all methods": {"on_each_member's_sign": {"agree": 2, "disagree": 0}, "on_each_pair's_order": {"agree": 0, "disagree": 0, "too_close_to_tell": 1}}, "PBE0-D3(BJ) against ωB97M-V": {"on_each_member's_sign": {"agree": 2, "disagree": 0}, "on_each_pair's_order": {"agree": 0, "disagree": 0, "too_close_to_tell": 1}, "mean_difference": 0.9, "mean_absolute_difference_as_percent_of_the_mean_size": 34.6, "mean_absolute_difference_in_changes_between_members_as_percent_of_their_mean_size": null}, "r²SCAN-D4 against ωB97M-V": {"on_each_member's_sign": {"agree": 2, "disagree": 0}, "on_each_pair's_order": {"agree": 0, "disagree": 0, "too_close_to_tell": 1}, "mean_difference": 0.45, "mean_absolute_difference_as_percent_of_the_mean_size": 40.4, "mean_absolute_difference_in_changes_between_members_as_percent_of_their_mean_size": null}, "LC-ωPBE-D3(BJ) against ωB97M-V": {"on_each_member's_sign": {"agree": 2, "disagree": 0}, "on_each_pair's_order": {"agree": 0, "disagree": 0, "too_close_to_tell": 1}, "mean_difference": 1.05, "mean_absolute_difference_as_percent_of_the_mean_size": 40.4, "mean_absolute_difference_in_changes_between_members_as_percent_of_their_mean_size": null}}}, {"quantity": "the product's shortest bond from the centre to that ligand, in Å", "methods_and_checks": ["B3LYP-D4 in C-PCM water, with no outer waters. Each species' form was chosen by ωB97M-V, allowing for outer waters, and so needn't be its lowest without them, or in another method."], "members": [{"member": "n = 1", "note": "In [WO₂(H₂PO₄)(OH)(H₂O)₂].", "B3LYP-D4": 2.014}, {"member": "n = 2", "note": "In [WO(H₂PO₄)₂(OH)₂(H₂O)].", "B3LYP-D4": 1.977}]}]}